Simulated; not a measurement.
{"formula": "Li2LaSbSe4", "space_group": "Imma", "property": "orbital make-up of the electronic states", "method": {"name": "r²SCAN+rVV10, with Löwdin's projections of the states", "program": "our DFT code", "known_error": "In our tests on 61 crystals, our DFT code and VASP agreed within 0.05 eV on a centre and 1 point on a share nine times in ten, but another choice of orbitals often changes a share by 10 to 60% of itself, and typically moves a centre by 0.1 eV, or by 0.3 for an early metal's d and 0.7 for a metal's p."}, "notes": ["Our DFT code projects the states on free atoms' orbitals, made orthogonal by Löwdin's method, and our own script averages over energy, so counts and shares are approximate.", "A shell's centre is the mean energy of the middle 80% of its filled states, over all its element's atoms, and its marks are the means around their 10% and 90% points. Its count includes its share of the bonds, so a formally empty shell has one too.", "Energies are from the valence-band top, and states are counted down to −12 eV, or −17 for La 5d, Sb 5s, Sb 5p and Se 4p. A shell may have gaps between its marks, so its centre is a mean and needn't be a level. Weight in a distant band can pull a mark far out, and the centre too.", "The shares of the highest filled and the lowest empty state are means over any states that are degenerate with them. Those within 0.3 eV can differ, since a flatter band nearby can outweigh that state.", "The rest of the states lies in shells that aren't named, such as most elements' outer s, or in no orbital, as between the atoms. Most metals' empty p shells aren't projected on, so their neighbours' counts and shares take in part of that weight.", "The d shell of La is wide enough to take in part of the neighbours' states, so its weight in the filled states can be too high.", "The f shell of La is empty in the free atom, so its count is mixed in from other states, and its weight in the filled states depends much on the projection.", "r²SCAN puts the empty f levels of La too low, so their share of the lowest empty states can be too high.", "These states are calculated without spin–orbit coupling, which would split Sb 5p and Se 4p.", "The remaining notes are on the crystal's structure and ground state.", "The gap in r²SCAN+rVV10 is typically 20 to 30% too narrow, by our tests."], "values": {"filled_shells": {"La 5d": {"electrons_per_atom": 1.8, "centre_eV": null, "lower_mark_eV": null, "upper_mark_eV": -1.2}, "La 4f": {"electrons_per_atom": 0.2, "centre_eV": -1.53, "lower_mark_eV": -3.1, "upper_mark_eV": -0.8}, "Sb 5s": {"electrons_per_atom": 2.0, "centre_eV": -8.13, "lower_mark_eV": -12.3, "upper_mark_eV": -0.7}, "Sb 5p": {"electrons_per_atom": 2.3, "centre_eV": null, "lower_mark_eV": null, "upper_mark_eV": -2.6}, "Se 4p": {"electrons_per_atom": 4.8, "centre_eV": -2.27, "lower_mark_eV": -4.3, "upper_mark_eV": -1.0}}, "shares_within_0.3_eV_of_the_valence_band_top_percent": {"Se 4p": 73, "Sb 5s": 18, "La 5d": 5, "La 4f": 1, "Sb 5p": 1, "the rest": 2}, "shares_within_0.3_eV_of_the_conduction_band_bottom_percent": {"Sb 5p": 51, "Se 4p": 17, "La 4f": 5, "La 5d": 1, "the rest": 25}, "shares_of_the_highest_filled_state_percent": {"Se 4p": 78, "Sb 5s": 18, "La 4f": 1, "the rest": 4}, "shares_of_the_lowest_empty_state_percent": {"Sb 5p": 55, "Se 4p": 11, "La 4f": 3, "the rest": 30}}, "structure": {"cell": {"a": 8.085, "b": 8.353, "c": 11.573}, "sites": [["Li", "4a", 0, 0, 0], ["Li", "4c", 0.25, 0.25, 0.25], ["La", "4b", 0, 0, 0.5], ["Sb", "4d", 0.25, 0.25, 0.75], ["Se", "8h", 0, 0.0016, 0.7581], ["Se", "8i", 0.2377, 0.25, 0.9994]], "relaxed_in": "r²SCAN+rVV10", "starting_structure": "a calculated one from the Alexandria database"}, "ground_state": {"method": "r²SCAN+rVV10", "program": "our DFT code", "energy_above_hull_meV_per_atom": 40, "magnetic_order": "none"}, "notes_on_the_results": {"notes": ["Part of La 5d lies far down, among the s bands, which pull its lower mark down to −12.2 eV, and can pull its centre too, which comes out at −3.52 eV, so neither is given as a value.", "Part of Sb 5p lies far down, among the s bands, which pull its lower mark down to −10.5 eV, and can pull its centre too, which comes out at −4.32 eV, so neither is given as a value."]}, "run_times": {"this_property": ["Our DFT code, r²SCAN+rVV10 single point with density of states (16 atoms, 4×4×4 k-mesh, 9×9×9 k-mesh for the density of states): 59 s on 16 vCPUs (Intel Xeon)."]}}